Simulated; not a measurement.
{"formula": "CsBrCl", "space_group": "I4/mmm", "property": "refractive index and optical absorption", "method": {"name": "r²SCAN+rVV10 by independent particles, moved to HSE06's gap, without excitons, local fields, phonons or spin–orbit coupling", "program": "dft", "known_error": "In our tests on 54 crystals with direct gaps over 1.2 eV, it missed the refractive index measured below the gap by 3% on average, while Abbe numbers were about a quarter too high, and absorption near the edge was often only half the measured."}, "notes": ["Local fields, which are strong in a molecule or a molecular ion, would lower the index most along its bonds, and can halve the birefringence.", "The onsets share the error of HSE06's gap. In our tests on 150 semiconductors to which it gave 1 to 4 eV, HSE06 missed the measured gap by 0.3 eV on average, and was up to about 1 eV too narrow in ionic ones.", "Coordinates of k are in the reciprocal axes of the conventional cell.", "The remaining notes are on the crystal's structure and ground state.", "The gap of a halide in r²SCAN+rVV10 is typically 25 to 35% too narrow, by our tests."], "structure": {"cell": {"a": 4.718, "c": 21.381}, "sites": [["Cs", "4e", 0, 0, 0.1513], ["Br", "4e", 0, 0, 0.4427], ["Cl", "4e", 0, 0, 0.3108]], "relaxed_in": "r²SCAN+rVV10", "starting_structure": "a calculated one from the Alexandria database"}, "values": {"refractive_index_at_long_wavelengths": 1.88, "electronic_permittivity": 3.71, "refractive_index_at_589_nm": 2.02, "refractive_index_at_589_nm_by_polarisation": {"across c": 1.61, "along c": 2.85}, "birefringence_at_long_wavelengths": 0.878, "birefringence_at_589_nm": 1.243, "abbe_number": 6.9, "onset_of_direct_absorption_at_1_per_μm_eV": 3.3, "onset_above_band_gap_eV": 0.0, "onset_of_direct_absorption_at_10_per_μm_eV": 3.34, "direct_absorption_at_589_nm_per_μm": 0, "efficiency_of_an_ideal_solar_cell_0.5_μm_thick_by_direct_absorption_percent": 2.3}, "ground_state": {"method": "r²SCAN+rVV10", "program": "dft", "energy_above_hull_meV_per_atom": 25, "magnetic_order": "none"}, "notes_on_the_results": {"notes": ["Every transition is moved up by 0.65 eV, which makes the least direct gap 3.30 eV, as in HSE06. That is also its band gap.", "The transition across r²SCAN+rVV10's least direct gap, at the zone-boundary point k = (0, 0, 1), is allowed: its Kane energy 2|p|²/m is 4.29 eV, as a mean over polarisations (0.00 across c and 13 along c).", "Some polarisation reaches 1 per μm at 3.30 eV, and at 3.60 eV all of them do, a spread of 0.30 eV. By axis, it is first reached at 3.60 eV across c and 3.30 eV along c.", "Up to 10 eV, the mean ε₂, smoothed by 0.1 eV, has peaks of 19 at 3.6 eV, 1.5 at 7.6 eV and 3.4 at 10.0 eV.", "The mean indices, the absorption, its onsets and the efficiency are from n and k averaged over the three principal polarisations, whose permittivities are the eigenvalues of the complex tensor. The electronic permittivity is the mean of those eigenvalues in the static limit, and so needn't be the mean index squared.", "At photon energies where a polarisation has a negative ε₁ and an ε₂ under 0.05, it reflects light and hardly absorbs it, so its k counts as zero in the absorption, the onsets and the efficiency.", "The remaining notes are on the crystal's structure and ground state.", "The crystal's relaxation began in space group C2/m with 6 atoms in the primitive cell, and ended within 0.03 Å of the higher symmetry of space group I4/mmm."]}, "run_times": {"this_property": ["HSE06 single point with band energies (6 atoms, 60 k-points, bands at 3 k-points): 11 s on 16 vCPUs (AMD EPYC).", "r²SCAN+rVV10 single point with independent-particle optics (6 atoms, 72 k-points, 36-point k-mesh for the optics, 64 bands, k·p interpolation between the k-points): 26 s on 4 vCPUs (AMD EPYC).", "r²SCAN+rVV10 single point with independent-particle optics (6 atoms, 72 k-points, 1 k-point for the optics, 17 empty bands): 18 s on 4 vCPUs (AMD EPYC).", "Together these used 5.9 vCPU-minutes."]}}